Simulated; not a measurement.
{"formula": "CsEuS2", "space_group": "P6_3/mmc", "property": "magnetic ground state among collinear orders", "method": {"name": "r²SCAN+rVV10", "program": "dft", "known_error": "On compounds whose moments are Eu's in our tests, it told rightly whether a magnet has a net moment or is an antiferromagnet in 40 of 65, gave a net moment to 25 of the 51 antiferromagnets, and gave moments to all 6 that have no magnetic order. Its competing phases and elements may have used any of our builds. Put on one zero, their energies agreed within 0.13 meV per atom in nine of ten, but about one magnetic run in fifty ended in another state."}, "notes": ["The moments are spins alone, and a site's is that within a sphere whose radius is about 0.4 of its atom's shortest bond.", "The polarisation is averaged over about 0.1 eV.", "r²SCAN can make the volume of a compound of divalent Eu 5% too small. It also binds trivalent Eu too weakly, by about 0.6 eV for each Eu atom beyond its usual error, in our test against measurement."], "caution": "Some of these results are doubtful; see the notes after them.", "structure": {"cell": {"a": 4.201, "c": 15.834}, "sites": [["Cs", "2c", "1/3", "2/3", 0.25], ["Eu", "2a", 0, 0, 0], ["S", "4f", "1/3", "2/3", 0.5917]], "relaxed_in": "r²SCAN+rVV10", "starting_structure": "a calculated one from the Materials Project"}, "values": {"magnetic_order": "ferromagnetic", "kind_of_order_is_decided_in_this_method": false, "net_moment_μB_per_formula_unit": 6.0, "magnetisation_T": 0.58, "site_moments_μB": {"Eu": 6.32, "S": -0.18}, "spin_polarisation_at_fermi_level_percent": 100, "whole_band_gap_of_the_insulating_spin_eV": 3.2, "list_of_orders": [{"order": "parallel spins", "energy_meV_per_magnetic_atom": 0}, {"order": "spins opposed in none of the Eu–Eu pairs at 4.20 Å and half at 7.92 Å", "energy_meV_per_magnetic_atom": 0.1}, {"order": "spins opposed in none of the Eu–Eu pairs at 4.20 Å and all at 7.92 Å", "energy_meV_per_magnetic_atom": 0.2}, {"order": "spins opposed in 1/3 of the Eu–Eu pairs at 4.20 Å and half at 7.92 Å", "energy_meV_per_magnetic_atom": 20}]}, "ground_state": {"method": "r²SCAN+rVV10", "program": "dft", "energy_above_hull_meV_per_atom": 28}, "notes_on_the_results": {"notes": ["By their coarse meshes of k-points, the list's energies can be several meV off.", "Its Eu has a moment of about 6 μB, which marks it as trivalent, or nearly so. The real trivalent ion has no moment in its ground state, since its orbital moment, which is left out here, cancels its spin. r²SCAN+rVV10 also puts its one empty majority-spin 4f level at or just above the Fermi level, which closes any real gap or makes it far too narrow.", "The magnetic order is undecided, since the lowest states are too close to rank with confidence. One of them has opposed spins and no net moment, and the values are for another.", "This is the lowest state found from 13 collinear starts. The list's distances and energies, per Eu, are from rougher runs with fewer k-points, on the structure relaxed from parallel spins. With the full k-points, and relaxed only where that promised a gain, the best other state of short period (spins opposed in none of the pairs at 4.20 Å and all at 7.92 Å) lies 0.3 meV per Eu higher. An order that turns over less often, as with two layers up and two down, or unevenly, as with one spin in four, lies closer to parallel spins, at +0.2 meV per Eu with the full k-points, but isn't counted as the best other state. The list leaves out further states, from +28 up.", "It is a half-metal, with its gap in the minority spin. r²SCAN puts europium's filled 4f states too high, which often closes a gap, and then makes its magnetic order and spin polarisation unreliable. In that functional the crystal's electrons nearly fill whole bands, so the real one may well be a semiconductor.", "r²SCAN+rVV10 can choose the wrong magnetic order in a metal."]}}